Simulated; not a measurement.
{"fragment": "AlHI2", "formula": "AlHI2", "face": "NiAl(100)", "about": "Part of a network of reactions for the thermal atomic layer deposition of NiAl on itself. The slab was cut from the crystal at rev-vdW-DF2's lattice (a = 2.881 Å), and is 8.6 Å thick, with its lowest 57% of atoms held and Al outermost. In rev-vdW-DF2 its surface energy is 26% above that of the lowest face that was tried, (110), at chemical potentials midway between those of the film's equilibria with its two neighbouring solids. In rev-vdW-DF2's tests of this slab with Cl, CO and an adatom, a finer k-mesh than the energies' moved an energy of adsorption by up to 0.02 eV (1.4%), a wider cell (where the site was the same) by 0.007 eV (0.4%), and more held layers by 0.03 eV (1.9%), where the percentages are of those energies' mean size.", "method": "Plane-wave PAW DFT. rev-vdW-DF2 made the structures and vibrations, from starts that learned potentials proposed, and r²SCAN+rVV10, optB88-vdW and RPBE are single points on those structures. optB88-vdW is close kin to rev-vdW-DF2, so their agreement shows little, and RPBE has no dispersion, so it binds large fragments too weakly. A star marks what is adsorbed. Each fragment is alone in its cell on a clean face, where a film that grows is crowded and rough. Energies are electronic, with no zero-point energy unless they say so. The slab is Al48Ni36, with its lowest 48 atoms held, in a cell of 1.00 nm² by 27.5 Å, with a dipole correction. Its k-mesh is 2×2 shifted for structures and 3×3 shifted for energies, which are extrapolated from a Gaussian smearing of 0.2 eV. Each energy had a search for lower electronic states. rev-vdW-DF2's also tested for a magnet, and the other methods have spin only where it found one. Free molecules and solids were relaxed in rev-vdW-DF2 too, in cells and meshes of their own, and each method has one cutoff for them and the slab. Atoms count as bonded within 1.22 times the sum of their covalent radii plus 0.1 Å, and hollows of different stacking aren't told apart. Wavenumbers are with the slab held still, so by the reduced mass the stretch of a bond to one of its atoms is too low, by up to about half where that atom is much the lighter.", "search": "The learned potential PET-MAD relaxed 112 starts, which were made by docking it at random sites. It then tried 64 changes to the lowest. Another learned potential relaxed 144 more starts. DFT relaxed 5 of the proposed structures.", "known_errors": ["Against 9 binding energies of H, O and small molecules on Ru, Rh and Ir, derived from measurements, the mean absolute error was 0.33 eV (29% of the mean size) in rev-vdW-DF2, 0.49 (43%) in r²SCAN+rVV10, 0.33 (29%) in optB88-vdW and 0.29 (25%) in RPBE. In rev-vdW-DF2, all of them were too strong. RPBE's error is mostly that of NH₃ and two alkanes, which it binds too weakly or not at all. In rev-vdW-DF2, 7 differences between them of over 0.2 eV (0.61 on average) were 25% off, and 100% had the right sign. So rev-vdW-DF2 missed our pass mark (0.2 eV and 25%, with differences under 50% off and 85% right in sign). Trends between faces are barely tested. No measured case had a halogen, a precursor or a large ligand, or was on Mo or a compound.", "In all 26 whole reactions that were checked against tabulated enthalpies (of metal halides, carbonyls and RuO₄), all four methods put the way from the gaseous precursor to the film too far uphill, by a mean 1.6 to 1.9 eV a molecule (47% to 57% of the mean size). Their spread doesn't show this error, and how it's shared among the steps is unknown.", "A random 75 early fragments were searched again, about three times as hard and from another seed. In rev-vdW-DF2 that found a state over 0.1 eV lower (3% of a mean formation energy) in 6 of them, by at most 0.8 eV. The larger ones among them had had about 50 to 65 starts on PET-MAD, where later ones have 112."], "first_starts_that_became_something_else_on_PET-MAD": {"AlHI* + I*": 27, "AlI* + H* + I*": 6, "AlH* + 2 I*": 1}, "adsorption_energy_eV": {"reaction": "AlHI2(g) → AlHI2*", "rev-vdW-DF2": -2.92, "r²SCAN+rVV10": -3.08, "optB88-vdW": -2.97, "RPBE": -1.97, "range": "1.11 eV, 41% of their mean size (0.16 eV without RPBE)", "signs": "agree"}, "formation_energy_eV": {"reaction": "Al(solid) + 2 HI(g) → AlHI2* + 0.5 H2(g)", "rev-vdW-DF2": -4.35, "r²SCAN+rVV10": -4.53, "optB88-vdW": -4.6, "RPBE": -3.42, "range": "1.18 eV, 28% of their mean size (0.25 eV without RPBE)", "signs": "agree"}, "desorption": {"about": "Whole, by detailed balance with an ideal gas, assuming that every collision sticks with no barrier, on 15 sites a nm². It may react sooner. The adsorbate's atoms vibrate harmonically on a rigid slab, with imaginary modes and those under 50 cm⁻¹ raised to that, which understates the entropy of what is loosely bound.", "°C": [200, 300, 400], "rev-vdW-DF2_zero_point_change_on_adsorbing_eV": 0.01, "free_energy_of_adsorption_at_10_Pa_eV": {"rev-vdW-DF2": [-1.59, -1.32, -1.06], "r²SCAN+rVV10": [-1.74, -1.48, -1.22], "optB88-vdW": [-1.63, -1.37, -1.1], "RPBE": [-0.64, -0.37, -0.11]}, "log10_rate_constant_per_s": {"rev-vdW-DF2": [-13.2, -8.0, -4.3], "r²SCAN+rVV10": [-14.9, -9.4, -5.5], "optB88-vdW": [-13.7, -8.4, -4.7], "RPBE": [-3.1, 0.4, 2.8], "range": [11.8, 9.8, 8.3], "range_without_RPBE": [1.7, 1.4, 1.2]}}, "in_rev-vdW-DF2": {"bonded": "Al to 1 Al; I to 1 Al (×2)", "bonds_to_the_slab_Å": {"Al1–Al(s)": [2.54], "I3–Al(s)": [2.73], "I4–Al(s)": [2.73]}, "own_bonds_Å": {"Al1–H2": 1.59, "Al1–I3": 2.77, "Al1–I4": 2.77}, "bader_charge_e": -1.19, "bader_charges_e": {"Al1": 1.0, "H2": -0.69, "I3": -0.75, "I4": -0.75}, "work_function_eV": {"clean": 4.22, "with_it": 4.47}, "largest_move_of_a_slab_atom_Å": 0.1, "wavenumbers_cm-1": "24 34 45 62 90 96 185 191 250 466 484 1848", "poses_and_their_eV_above_it_on_the_structures_mesh": [["Al to 1 Al; I to 1 Al (×2)", 0.0], ["Al to 2 Al; H to 1 Al; I to 1 Al (×2)", 0.02], ["Al to 2 Al; I to 2 Al (×2)", 0.04], ["Al to 2 Al; H to 1 Al; I to 2 Al", 0.08], ["Al to 2 Al; H to 1 Al; I to 1 Al", 0.08]], "structure_Å": "Al1 0.00 0.00 2.59; H2 -0.15 0.74 3.99; I3 -1.72 -2.17 2.76; I4 2.42 -1.34 2.76; Al(s) -0.07 0.32 0.07; Al(s) -1.63 -2.15 0.03; Al(s) 2.35 -1.36 0.04"}, "run_times": ["a search for a fragment's poses with the learned potential PET-MAD (88 atoms): 518 s on 16 vCPUs (Intel Xeon).", "relaxations with a learned potential, and not DFT (88 atoms): 16 s on one shared H100.", "rev-vdW-DF2 relaxation of a slab, 6 runs (84 to 88 atoms): 53 to 203 s each on 16 vCPUs (AMD EPYC, Intel Xeon).", "rev-vdW-DF2 single point on a slab, with a search for lower electronic states, 4 runs (84 to 88 atoms): 37 to 434 s each on 16 vCPUs (AMD EPYC, Intel Xeon).", "r²SCAN+rVV10 single point on a slab, with a search for lower electronic states, 2 runs (84 to 88 atoms): 115 to 130 s each on 16 vCPUs (AMD EPYC).", "optB88-vdW single point on a slab, with a search for lower electronic states, 2 runs (84 to 88 atoms): 73 to 145 s each on 16 vCPUs (Intel Xeon).", "RPBE single point on a slab, with a search for lower electronic states, 2 runs (84 to 88 atoms): 35 to 44 s each on 16 vCPUs (AMD EPYC, Intel Xeon).", "rev-vdW-DF2 force constants of an adsorbate by finite differences in the DFT code (88 atoms): 402 s on 16 vCPUs (Intel Xeon)."]}